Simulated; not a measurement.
{"formula": "FrAmPo2", "space_group": "R-3m", "property": "orbital make-up of the electronic states", "method": {"name": "r²SCAN+rVV10, with Löwdin's projections of the states", "program": "our DFT code", "known_error": "In our tests on 61 crystals, our DFT code and VASP agreed within 0.05 eV on a centre and 1 point on a share nine times in ten, but another choice of orbitals often changes a share by 10 to 60% of itself, and typically moves a centre by 0.1 eV, or by 0.3 for an early metal's d and 0.7 for a metal's p."}, "notes": ["Our DFT code projects the states on free atoms' orbitals, made orthogonal by Löwdin's method, and our own script averages over energy, so counts and shares are approximate.", "A shell's centre is the mean energy of the middle 80% of its filled states, over all its element's atoms, and its marks are the means around their 10% and 90% points. Its count includes its share of the bonds, so a formally empty shell has one too.", "Energies are from the Fermi level, and states are counted down to −12 eV, or −17 for Am 6d and Po 6p. A shell may have gaps between its marks, so its centre is a mean and needn't be a level. Weight in a distant band can pull a mark far out, and the centre too.", "In reality the 5f states of Am are much changed by spin–orbit coupling and by correlation, which are left out, so their figures are only a rough guide.", "Densities of states are of both spins, and are converged to about 5%, except beside narrow peaks and in dips. Those at the Fermi level are averaged over about 0.1 eV, so beside a steep edge they take in its tail.", "The empty d shell of Fr isn't projected on, though those of Ca, Sr and Ba are. So the other atoms' figures take in part of that weight, and can read up to about a fifth higher than they would beside one of those three.", "The rest of the states lies in shells that aren't named, such as most elements' outer s, or in no orbital, as between the atoms. Most metals' empty p shells aren't projected on, so their neighbours' counts and shares take in part of that weight.", "The d shell of Am is wide enough to take in part of the neighbours' states, so its weight in the filled states and at the Fermi level can be too high.", "These states are calculated without spin–orbit coupling, which would split Po 6p.", "The remaining notes are on the crystal's structure and ground state.", "Nearly all the compounds of Am, Fr and Po from which the hull is built are copies of like elements' compounds, so a missing competing phase is likelier than usual.", "A partly filled 5f shell has several states in r²SCAN, and a calculation can end in one that is up to 0.1 eV per atom above the lowest, with another gap and another ranking of the magnetic orders. In our tests, r²SCAN's volumes for metals with moments on americium ran from 4 to 15% too large. In our tests against measurement, r²SCAN bound trivalent americium too weakly, by about 0.8 eV for each Am atom, and tetravalent by 0.4. So it can make americium divalent where it really isn't.", "The ground state's moments on americium are the spins alone, without the orbital moments that spin–orbit coupling brings. In trivalent americium, the usual kind, the orbital moment cancels the spin, so americium may really have no moment.", "DFT can miss strong correlation in the 5f bands of americium, so the real states at the Fermi level may be quite different.", "r²SCAN+rVV10 can give a metal moments that are too large, or that the real one lacks, and can choose the wrong order."], "caution": "The crystal's structure or ground state is in some doubt; see the notes after the results.", "values": {"filled_shells": {"Am 6d": {"electrons_per_atom": 1.8, "centre_eV": -2.95, "lower_mark_eV": -12.1, "upper_mark_eV": -1.0}, "Am 5f": {"electrons_per_atom": 6.6, "centre_eV": -0.64, "lower_mark_eV": -1.2, "upper_mark_eV": -0.3}, "Po 6p": {"electrons_per_atom": 4.6, "centre_eV": -1.56, "lower_mark_eV": -2.7, "upper_mark_eV": -0.7}}, "states_at_the_fermi_level_per_eV_per_atom": 0.84, "mean_states_per_eV_per_atom_in_ranges_from_the_fermi_level": {"−1.5 to 0 eV": 2.02, "−0.3 to 0 eV": 0.76, "0 to 0.3 eV": 0.54, "0 to 1.5 eV": 0.17}, "shares_at_the_fermi_level_percent": {"Am 5f": 58, "Po 6p": 35, "Am 6d": 4, "the rest": 3}, "states_at_the_fermi_level_per_eV_per_atom_of_its_element": {"Am 6d": 0.12, "Am 5f": 1.95, "Po 6p": 0.6}}, "structure": {"cell": {"a": 4.748, "c": 27.395}, "sites": [["Fr", "3a", 0, 0, 0], ["Am", "3b", 0, 0, 0.5], ["Po", "6c", 0, 0, 0.2301]], "relaxed_in": "r²SCAN+rVV10", "starting_structure": "a guess, made by putting other elements into another crystal's structure, with its cell estimated from like compounds, by learned potentials and a fit to DFT's volumes"}, "ground_state": {"method": "r²SCAN+rVV10", "program": "our DFT code", "energy_above_hull_meV_per_atom": 21, "magnetic_order": "antiferromagnetic", "kind_of_order_is_decided_in_this_method": false}, "notes_on_the_results": {"notes": ["Within 1.5 eV of the Fermi level the density of states, per eV and atom and averaged over about 0.1 eV, is highest (3.87) at −0.60 eV. It stays above half of that from −0.83 to −0.43 eV. Unaveraged, it is under 0.002, as in a gap or a very light band, from about +0.74 to +1.64 eV.", "The remaining notes are on the crystal's structure and ground state.", "The magnetic order is undecided, since the lowest states are too close to rank with confidence."]}, "run_times": {"this_property": ["Our DFT code, r²SCAN+rVV10 single point with density of states (8 atoms, 9×9×9 k-mesh, 16×16×16 k-mesh for the density of states, spin-polarised): 5.2 min on 16 vCPUs (Intel Xeon)."]}}